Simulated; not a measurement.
{"formula": "InB3O6", "space_group": "C2", "property": "band gap", "method": {"name": "HSE06, without phonons or spin–orbit coupling, but for the values that name the coupling", "program": "dft", "known_error": "In our tests on crystals other than halides to which it gave 4 to 6 eV, HSE06 missed 14 measured band gaps by 0.4 eV on average, nearly always too narrow, and 28 edges of absorption by as much, either way."}, "notes": ["Coordinates of k are in the reciprocal axes of the conventional cell."], "values": {"band_gap_eV": 5.27, "gap_type": "indirect", "valence_top_at": "zone-boundary point k = (1, 0, 0)", "conduction_bottom_at": "Γ", "least_direct_gap_eV": 5.59, "least_direct_gap_at": "Γ", "band_gap_with_spin_orbit_eV": 5.28}, "structure": {"cell": {"a": 6.169, "b": 5.973, "c": 6.522, "beta": 93.1}, "sites": [["In", "2a", 0, 0, 0], ["B", "2b", 0, 0.9042, 0.5], ["B", "4c", 0.2184, 0.2054, 0.7054], ["O", "4c", 0.0514, 0.0472, 0.6829], ["O", "4c", 0.1851, 0.7701, 0.4622], ["O", "4c", 0.2475, 0.7648, 0.0918]], "relaxed_in": "r²SCAN", "starting_structure": "a calculated one, made by putting other elements into a structure from the Materials Project or the Crystallography Open Database and relaxing it with the learned potential PET-OMat"}, "ground_state": {"method": "r²SCAN", "program": "dft", "energy_above_hull_meV_per_atom": 43, "band_gap_eV": 4.13, "magnetic_order": "none"}, "notes_on_the_results": {"notes": ["The gap with spin–orbit coupling is HSE06's, plus the 0.01 eV that the coupling adds to the gap in r²SCAN on this structure."]}, "run_times": {"this_property": ["HSE06 single point with band energies (10 atoms, 48 k-points, bands at 3 k-points): 14 s on 16 vCPUs (Intel Xeon).", "r²SCAN+SOC single point with band energies (10 atoms, 72 k-points, with a search for the band edges over many further k-points): 17 s on 16 vCPUs (AMD EPYC).", "Together these used 8.3 vCPU-minutes.", "Of these, the runs added for a study of the band edges with spin–orbit coupling (methods run: r²SCAN+SOC) used 4.5 vCPU-minutes.", "A calculation may also rest on runs that weren't added for it."]}}